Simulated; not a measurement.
{"formula": "KVF4", "space_group": "Pna2_1", "property": "effective masses", "method": {"name": "r²SCAN+U without spin–orbit coupling or phonons, as the bare bands' conductivity masses, averaged over each edge's carriers at 300 K", "program": "The DFT code and BoltzTraP2 26.3.1"}, "notes": ["A carrier's mass is the harmonic mean over directions.", "The distance to the next band is the least at one k-point, among the states within 0.1 eV of the edge.", "The moments are held in their order, which a real crystal may have lost at 300 K. Another order, even of nearly the same energy, can halve or double a heavy mass.", "Values are capped at 50 mₑ. A heavier mass is only rough, and the interpolation's noise can make it far too light.", "These masses can depend strongly on the U, and with the same U two codes differed by a quarter in one of our tests. Real carriers in such a crystal may hop as small polarons, which are left out.", "Coordinates of k are in the reciprocal axes of the conventional cell.", "The remaining notes are on the crystal's structure and ground state.", "In our tests on five chlorides and bromides, the gap in r²SCAN with a U was up to 1.5 eV too narrow. We have tested no fluoride, whose gap may be several eV too narrow.", "r²SCAN+U can choose the wrong magnetic order, or give one to a crystal that really has none.", "With a U, an order of the d orbitals can distort a crystal far more than it really does."], "caution": "Some of these results are doubtful; see the notes after them.", "structure": {"cell": {"a": 12.224, "b": 7.774, "c": 7.598}, "sites": [["K", "4a", 0.0123, 0.1237, 0], ["K", "4a", 0.0285, 0.625, 0.0012], ["V", "4a", 0.2478, 0.3741, 0.2515], ["V", "4a", 0.2478, 0.3742, 0.7499], ["F", "4a", 0.0961, 0.3633, 0.2057], ["F", "4a", 0.0964, 0.3643, 0.7986], ["F", "4a", 0.1008, 0.8858, 0.7988], ["F", "4a", 0.1015, 0.8851, 0.1995], ["F", "4a", 0.2111, 0.4181, 0.5058], ["F", "4a", 0.2172, 0.8303, 0.4954], ["F", "4a", 0.2456, 0.6189, 0.2022], ["F", "4a", 0.2458, 0.6292, 0.7994]], "relaxed_in": "r²SCAN+U (U = 1 eV on V)", "starting_structure": "a calculated one from the Materials Project"}, "values": {"electron_mass_mₑ": "over 50", "electron_masses_by_direction_mₑ": {"along c": "over 50", "along b": "over 50", "along a": "over 50"}, "electron_density_of_states_mass_mₑ": 31, "effective_density_of_conduction_states_at_300_K_per_cm3": 4.2e+21, "conduction_bottom_at": "zone-boundary point k = (0.5, 0, 0)", "distance_to_the_next_conduction_band_of_its_spin_eV": 0.0, "hole_mass_mₑ": "over 50", "hole_masses_by_direction_mₑ": {"along c": "over 50", "along b": "over 50", "along a": "over 50"}, "hole_density_of_states_mass_mₑ": 36, "effective_density_of_valence_states_at_300_K_per_cm3": 5.4e+21, "valence_top_at": "zone-boundary point k = (0.5, 0.5, 0.5)", "distance_to_the_next_valence_band_of_its_spin_eV": 0.0}, "ground_state": {"method": "r²SCAN+U", "program": "dft", "energy_above_hull_meV_per_atom": 0, "magnetic_order": "antiferromagnetic", "kind_of_order_is_decided_in_this_method": false}, "notes_on_the_results": {"notes": ["The conduction band comes within 0.02 eV of its bottom at the zone-boundary point k = (0.5, 0.5, 0) too.", "Electrons, whose edge lies at the zone-boundary point k = (0.5, 0, 0): 53 mₑ along c, 430 along b and 10000 along a, with a harmonic mean of 140. Their band comes within 0.02 eV of that edge at the zone-boundary point k = (0.5, 0.5, 0), where the gap counts as direct. Their density-of-states mass, with all bands and valleys, is 30.5 mₑ. Two bands of one spin meet at the edge, to within 5 meV.", "The valence band comes within 0.02 eV of its top at the zone-boundary point k = (0.5, 0.5, 0) too.", "Holes, whose edge lies at the zone-boundary point k = (0.5, 0.5, 0.5): 290 mₑ along c, 380 along b and 530 along a, with a harmonic mean of 380. Their band comes within 0.02 eV of that edge at the zone-boundary point k = (0.5, 0.5, 0), where the gap counts as direct. Their density-of-states mass, with all bands and valleys, is 35.9 mₑ. Two bands of one spin meet at the edge, to within 5 meV.", "HSE06 puts the valence top at zone-boundary point k = (0, 0.5, 0.5), so the holes' masses may differ from these.", "The gap of these bands, 1.86 eV, is well under HSE06's, 3.63, but HSE06 can overstate the gaps of such compounds, so either may be the nearer.", "The remaining notes are on the crystal's structure and ground state.", "The crystal's structure is within 0.1 Å of space group Pnma.", "The crystal's relaxation began in space group Pnma with 48 atoms in the primitive cell, and didn't keep that symmetry.", "The magnetic order is undecided, since the lowest states are too close to rank with confidence."], "on_the_method": {"known_error": "We have no test on magnets or on bands as narrow as its electrons' and holes', whose masses depend strongly on the functional and the U, and whose real carriers often hop as small polarons."}}, "run_times": {"this_property": ["r²SCAN+U single point with band energies, 5 runs (48 atoms, 75 k-points, spin-polarised): from 81 s (bands at 1 k-point) to 11 min (bands at 320 k-points) on 16 vCPUs (AMD EPYC), summing to 26 min.", "BoltzTraP2, band interpolation and Boltzmann transport (48 atoms, 24 bands, 46 irreducible k-points): 5 s on 4 vCPUs (AMD EPYC).", "Together these used 7.0 vCPU-hours."]}}